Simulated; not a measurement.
{"formula": "Ca4Mn3O3(BO3)3(CO3)", "space_group": "P6_3", "property": "spontaneous polarisation and its reversal", "method": {"name": "r²SCAN+U (U = 1.7 eV on Mn), by the Berry phase along a path from a relaxed non-polar structure, at 0 K", "program": "The DFT code, with our own scripts for that structure, the path, the branch and the barrier", "known_error": "No measurement tests this route's polarisation, but those of 22 ferroelectric phases were typically 28% from the measured ones in our tests."}, "notes": ["The polarisation by this route is the change from the reference, a non-polar structure halfway to the reversed crystal, on the one branch that the Berry phase follows over 12 points of a path from there to the crystal, which are interpolated and not relaxed. It is the charge that this route carries, and one that moves other atoms, or turns whole molecules, can give another size or the opposite sign.", "The reference is the top of the path. Another route could be easier.", "The remaining notes are on the crystal's structure and ground state.", "In our tests on oxides, the gap in r²SCAN with a U missed measured ones by 0.5 eV on average, and was about as often too wide as too narrow.", "r²SCAN+U can choose the wrong magnetic order, or give one to a crystal that really has none."], "caution": "Some of these results are doubtful; see the notes after them.", "values": {"spontaneous_polarisation_μC_per_cm2": null, "switching_barrier_upper_bound_meV_per_atom": 389, "polar_well_depth_upper_bound_meV_per_atom": null, "ideal_switching_field_upper_bound_MV_per_cm": null, "polarisation_by_this_route_μC_per_cm2": 103, "its_components_along_the_axes_μC_per_cm2": {"c": 103}, "quanta_between_branches_μC_per_cm2": {"c": 16.4}, "shifts_along_the_polarisation_Å": {"Ca1": 0.66, "Ca2": 0.68, "Mn": 0.68, "B": 0.68, "C": 0.28, "O1": 0.25, "O2": -0.04, "O3": -0.43, "O4": 0.17, "O5": 0.04}, "reference_band_gap_eV": 1.52, "reference_energy_above_the_crystal_meV_per_atom": null, "reference_structure": {"space_group": "P6_322", "cell": {"a": 11.01, "c": 6.014}, "sites": [["Ca", "2c", "1/3", "2/3", 0.25], ["Ca", "6h", 0.1523, 0.3046, 0.25], ["Mn", "6g", 0.5158, 0, 0], ["B", "6h", 0.7952, 0.5904, 0.25], ["C", "2a", 0, 0, 0], ["O", "6g", 0.1171, 0, 0], ["O", "12i", 0.0987, 0.3855, 0.6313], ["O", "12i", 0.1402, 0.4833, 0.0625]]}}, "structure": {"cell": {"a": 10.61, "c": 5.897}, "sites": [["Ca", "2b", "1/3", "2/3", 0], ["Ca", "6c", 0.132, 0.3017, 0.0039], ["Mn", "6c", 0.0007, 0.5003, 0.7529], ["B", "6c", 0.2175, 0.4482, 0.5029], ["C", "2a", 0, 0, 0.1851], ["O", "6c", 0.0521, 0.1386, 0.6812], ["O", "6c", 0.0835, 0.6848, 0.5006], ["O", "6c", 0.0935, 0.6206, 0.0035], ["O", "6c", 0.1675, 0.4697, 0.2976], ["O", "6c", 0.1711, 0.4737, 0.7083]], "relaxed_in": "r²SCAN+U (U = 1.7 eV on Mn)", "starting_structure": "a calculated one from the Materials Project"}, "ground_state": {"method": "r²SCAN+U", "program": "dft", "energy_above_hull_meV_per_atom": 0, "magnetic_order": "ferromagnetic"}, "notes_on_the_results": {"notes": ["The polarisation is given as this route's and not as the crystal's, since the route breaks covalent bonds of B and O, and so doesn't show that a field could reverse the crystal.", "Relaxed with its symmetry held, the reference came out 389 meV per atom above the crystal. It is given with its own axes, origin and order of sites.", "The shifts of the crystal's sites run from the reference to the crystal, and are measured from the mean of the O atoms. The largest shift in any direction is 0.84 Å, of O.", "The ideal field, which is too unsure to be given as a value, came out as 92.8 MV/cm, from the path's steepest slope of the energy against the polarisation, with the whole crystal turning over at once. Real crystals switch at far lower fields, by moving the walls between domains, if they don't break down first.", "The path has a gap at every point that was calculated.", "Another reference, in space group P6_322, lies 421 meV per atom above the crystal. Its unrelaxed path's barrier is 421 meV per atom. By that route the polarisation would be 110 μC/cm² along −c, since other atoms end in other places, and so more or less charge is carried across the crystal.", "With a U this crystal's electrons have several states, which weren't searched again in the reference. That could therefore lie lower, so its energy, the well's depth and the field aren't given as values. Where a reference slides back into the crystal, it is relaxed again from a symmetric filling of the orbitals, which can leave it tens of meV per atom too high."]}, "run_times": {"this_property": ["r²SCAN+U relaxation, 2 runs (52 atoms, 36 k-points, spin-polarised, 10 steps): 80 s to 2.1 min each on 16 vCPUs (AMD EPYC).", "r²SCAN+U single point, 2 runs (52 atoms, spin-polarised): 68 s (96 k-points) and 79 s (112 k-points) on 16 vCPUs (AMD EPYC).", "r²SCAN+U single point with band energies, 4 runs (52 atoms, spin-polarised): from 67 s (112 k-points, bands at 3 k-points) to 2.8 min (96 k-points, bands at 36 k-points) on 16 vCPUs (AMD EPYC), summing to 7.7 min.", "r²SCAN+U single point with Berry-phase polarisation, 29 runs (52 atoms, 45 k-points, spin-polarised): 4.3 to 11 min each on 16 vCPUs, summing to 2.6 h.", "Together these used 45 vCPU-hours."]}}